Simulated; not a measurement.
{"subject": "a clean grain boundary", "material": "Al (fcc)", "boundary": "Σ5 (310)[001] symmetric tilt boundary", "method": "Plane-wave PAW DFT in our DFT code, at 0 K, without vibrations or spin–orbit coupling. The cell is a periodic bicrystal of 44 atoms, with two equivalent boundaries about 14 Å apart. r²SCAN relaxed its atoms (to 0.01 eV/Å, from a shaken start in place of the program's test for saddles) and its third vector, with the other two held at r²SCAN's bulk lattice. The boundary's energy is the bicrystal's excess over the perfect crystal, on the same k-points in the plane. The work of separation is the energy to part one boundary into two faces in the same repeat, so it has no plastic work and no larger reconstruction. The faces are as the cut leaves them, and may keep part of the boundary. r²SCAN relaxed the faces on a coarser mesh, and their energy is on the bicrystal's. The values in PBEsol and RPBE are single points on r²SCAN's structures, scaled evenly to each method's own bulk volume. The bicrystal's mesh has 176 k-points, a Gaussian smearing of 0.15 eV is extrapolated to none, and the smooth cutoff's middle is 450 eV in r²SCAN, 450 eV in PBEsol and 450 eV in RPBE. The search for lower electronic states was on for these energies.", "search": "Potentials only proposed the structures. 11,416 trials, many with annealing, varied the grains' slide and the boundary's number of atoms, in repeats of up to 4 coincidence cells. Most ran on the learned potential NEP89, and the learned potential PET-MAD ranked the best. The first two searches, which were independent, did not end on the same energy. r²SCAN relaxed 5 candidates, and this is the lowest that ended soundly, or the simplest within 0.003 J/m² plus 0.7% of it. The cut is the weakest that the potential found among 20 flat and wavy ones.", "lab_check": "This sort missed its lab check, of clean boundaries in metals. The median of three of our higher-energy boundaries stood for a polycrystal. The energies were measured hot, and ours are at 0 K. Works of separation are unchecked.", "our_tests": "These are of samples from all our crystals. Of 62 boundaries searched again, about three times as long and from other seeds, 4 fell by 3 to 5% in energy and no other by over 1%. In 30, grains 1.7 times as thick changed the energy by 1.3% on average (at most 6.5%), and the excess volume by 0.03 Å (10% of its mean). Relaxing 13 again, with no symmetry and the program's own tolerances and test for saddles, left 12 within 0.5%, while one grain of the other transformed. On six, VASP's r²SCAN was within 3% of our DFT code's in the work of separation, and in the energy within 4%, or 0.003 J/m² for a twin of 0.02.", "geometry": {"relation": "The upper grain is the lower one turned by 180° about the boundary's normal.", "disorientation_deg": 36.9, "lower_grain's_directions": {"x": "[001]", "y": "[1-30]"}, "r²SCAN_lattice_constants_A": [3.995, 3.995, 3.995], "in_series": ["symmetric tilt about [001], at 36.9° (the tilt angle, which is 0° on (100))", "the misorientation of the (310) twin, on other planes through [001], at 0.0° (the plane's inclination to (310))"]}, "boundary_energy_J_m2": {"r²SCAN": 0.631, "PBEsol": 0.532, "RPBE": 0.465}, "work_of_separation_J_m2": {"r²SCAN": 1.7, "PBEsol": 1.85, "RPBE": 1.41}, "agreement": "The methods agree on the sign of the boundary's energy, and span 26% of r²SCAN's value. The methods agree on the sign of the work of separation, and span 26% of r²SCAN's value.", "r²SCAN_form": {"about": "A bond joins atoms within 3.41 Å. An atom is disturbed if its nearest shells, of twelve or more atoms, lie, as a root mean square, over a tenth of the shortest bond from their places in either grain. A hole's radius is the distance from its middle to the nearest nucleus. Counts are for one boundary.", "excess_volume_A3_per_A2": 0.43, "repeat_in_coincidence_cells": 1, "repeat's_area_A2": 25.2, "the_boundary's_plane_is": "a mirror", "disturbed_atoms_per_nm2": 23.8, "net_bonds_missing_per_nm2": 11.9, "bonds_cut_in_separation_per_nm2": 43.6, "shortest_distances_A": {"bicrystal": {"Al–Al": 2.57}, "bulk": {"Al–Al": 2.82}}, "roomiest_hole's_radius_A": {"bicrystal": 2.3, "bulk": 2.0}}, "r²SCAN_sites": {"about": "The 6 most disturbed of the boundary's unlike sites, and then the bulk's.", "columns": ["element", "height_over_the_boundary_A", "in_each_repeat", "bonds", "shortest_bond_A", "mean_bond_A", "voronoi_volume_A3"], "rows": [["Al", 0.0, 1, 10, 2.73, 2.77, 16.3], ["Al", 0.0, 1, 14, 2.87, 3.08, 19.9], ["Al", 1.29, 2, 10, 2.57, 2.79, 16.9], ["Al", 1.79, 2, 11, 2.74, 2.84, 17.2], ["Al", 2.37, 2, 12, 2.71, 2.87, 16.6], ["Al", 3.03, 2, 12, 2.73, 2.85, 16.3], ["Al", "bulk", null, 12, 2.82, 2.82, 15.9]]}, "r²SCAN_structure": {"about": "The relaxed bicrystal, in Cartesian Å. One boundary lies at z = 14.33, and the other at about 0.", "cell": [[3.995, 0.0, 0.0], [0.0, 6.316, 0.0], [0.0, 0.0, 28.652]], "atoms": ["Al 3.00 0.87 0.00", "Al 1.00 2.93 0.00", "Al 1.00 5.41 1.29", "Al 3.00 3.46 1.79", "Al 1.00 1.57 2.37", "Al 3.00 6.02 3.03", "Al 1.00 4.09 3.72", "Al 3.00 2.21 4.30", "Al 1.00 0.32 4.95", "Al 3.00 4.74 5.58", "Al 1.00 2.84 6.22", "Al 3.00 0.95 6.84", "Al 1.00 5.37 7.49", "Al 3.00 3.47 8.11", "Al 1.00 1.57 8.75", "Al 3.00 5.99 9.37", "Al 1.00 4.11 10.03", "Al 3.00 2.22 10.60", "Al 1.00 0.29 11.29", "Al 3.00 4.75 11.95", "Al 1.00 2.86 12.53", "Al 3.00 0.91 13.04", "Al 1.00 5.45 14.33", "Al 3.00 3.39 14.33", "Al 3.00 0.91 15.61", "Al 1.00 2.86 16.12", "Al 3.00 4.75 16.70", "Al 1.00 0.29 17.36", "Al 3.00 2.22 18.05", "Al 1.00 4.11 18.62", "Al 3.00 5.99 19.28", "Al 1.00 1.57 19.91", "Al 3.00 3.47 20.55", "Al 1.00 5.37 21.17", "Al 3.00 0.95 21.81", "Al 1.00 2.84 22.43", "Al 3.00 4.74 23.07", "Al 1.00 0.32 23.70", "Al 3.00 2.21 24.35", "Al 1.00 4.09 24.93", "Al 3.00 6.02 25.62", "Al 1.00 1.57 26.28", "Al 3.00 3.46 26.86", "Al 1.00 5.41 27.37"]}, "run_times": ["search for the boundary's low forms, on the learned potential NEP89 (in LAMMPS) and the learned potential PET-MAD, 5 runs: 439 to 1,496 s each on 16 vCPUs (AMD EPYC).", "r²SCAN relaxation of the bulk, in our DFT code (1 atoms): 8 s on 16 vCPUs (AMD EPYC).", "r²SCAN relaxation of one form of the boundary, with single points of it and of the perfect crystal, in our DFT code, 5 runs (44 atoms): 41 to 63 s each on 16 vCPUs (AMD EPYC).", "search for the boundary's lowest vacancy and self-interstitial, on the search's potentials (176 atoms): 109 s on 16 vCPUs (AMD EPYC).", "r²SCAN relaxation of the boundary's supercell, in our DFT code, 4 runs (174 to 178 atoms): 17 to 37 s each on 16 vCPUs (AMD EPYC).", "search for the weakest cut, on the learned potential PET-MAD (44 atoms): 57 s on 16 vCPUs (AMD EPYC).", "r²SCAN relaxation and single point of the cleaved cell, in our DFT code (44 atoms): 60 s on 16 vCPUs (AMD EPYC).", "r²SCAN single points of the bicrystal and the perfect crystal, in our DFT code (44 atoms): 96 s on 16 vCPUs (AMD EPYC).", "PBEsol relaxation of the bulk, in our DFT code (1 atoms): 8 s on 16 vCPUs (AMD EPYC).", "PBEsol single points of the bicrystal and the perfect crystal, in our DFT code (44 atoms): 40 s on 16 vCPUs (AMD EPYC).", "PBEsol single point of the cleaved cell, in our DFT code (44 atoms): 37 s on 16 vCPUs (AMD EPYC).", "RPBE relaxation of the bulk, in our DFT code (1 atoms): 9 s on 16 vCPUs (AMD EPYC).", "RPBE single points of the bicrystal and the perfect crystal, in our DFT code (44 atoms): 65 s on 16 vCPUs (AMD EPYC).", "RPBE single point of the cleaved cell, in our DFT code (44 atoms): 58 s on 16 vCPUs (AMD EPYC)."]}